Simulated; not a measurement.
{"formula": "Ba2GaMoO6", "space_group": "I4/mmm", "property": "lattice thermal conductivity", "of": {"temperature_K": 600}, "method": {"name": "the phonons' Boltzmann equation with three-phonon, four-phonon and isotope scattering but none by spins, and wave-like tunnelling between branches, on forces from r²SCAN+U", "program": "The DFT code, phono3py 4.13 and FourPhonon 1.3, with our own scripts for the force constants", "known_error": "Our test against measurement left out runs that failed such a check."}, "notes": ["The crystal is taken as perfectly ordered, and any mixing of its elements on one kind of site, as in a solid solution, would usually lower the conductivity, and greatly if their masses differ widely.", "Wavevectors q are in the reciprocal axes of the conventional cell.", "The remaining notes are on the crystal's structure and ground state.", "The gap in r²SCAN+U may be too narrow, but a U on Mo or W can also open a gap in a crystal that is really a metal.", "r²SCAN+U can choose the wrong magnetic order, or give one to a crystal that really has none.", "A U can give moments to a compound with one d electron that really has none, as it does the metal SrVO₃, and VO₂, whose ions really pair."], "caution": "Some of these results are doubtful; see the notes after them.", "values": {"conductivity_W_per_m_K": null}, "structure": {"cell": {"a": 5.707, "c": 7.96}, "sites": [["Ba", "4d", 0, 0.5, 0.25], ["Ga", "2a", 0, 0, 0], ["Mo", "2b", 0, 0, 0.5], ["O", "4e", 0, 0, 0.2602], ["O", "8h", 0.248, 0.248, 0]], "relaxed_in": "r²SCAN+U (U = 2.7 eV on Mo)", "starting_structure": "a calculated one from the Alexandria database"}, "ground_state": {"method": "r²SCAN+U", "program": "dft", "energy_above_hull_meV_per_atom": 42, "magnetic_order": "antiferromagnetic"}, "notes_on_the_results": {"notes": ["Those differ slightly, which adds to the error of any difference between the runs, and can by itself fail a check.", "The conductivity isn't settled, since the fitted force constants miss the cubic forces by 25.0%, where the limit is 25%. That is a failure of the fit, which in a magnet or a metal can come of the electrons changing their state as the atoms move.", "The solution itself came to 2.97 W/(m K), as a mean over directions. That and the figures below may be far off, and count as no values. The force constants were fitted to the forces in 42 randomly displaced supercells, with Born charges found by perturbation theory with PBEsol+U, on the crystal as relaxed in that, with a U of 4.38 eV on Mo.", "By direction, the solution came to 3.08 W/(m K) in the plane of a and b, and 2.75 along c.", "The forces are those of the antiferromagnetic state that was calculated, at 0 K. Its spins or orbitals then have less symmetry than the crystal, so the fit averages the force constants over their domains, and misses the harmonic forces by 6.3%. Heat that the spins carry is left out, and so is their scattering of phonons. That scattering would lower the lattice's part, above all where the spins are disordered. In our test at 300 K, MnF₂, MnO and MnTe, and NiO and Fe₂O₃ with a U, came out at 0.7 to 1.4 times their measured conductivities, but Cr₂O₃ at 3.4 times.", "The heat capacity is 3.03 MJ/(m³ K). In displacements as large as classical thermal motion's, the cubic forces are 23% of the harmonic ones. The strongest bonds set that figure, which says little of a loosely held atom. Over all the modes, most of which carry little heat, the phonons' widths are on average 7.0% of their frequencies. Four-phonon collisions make 11% of the scattering of those that carry the heat.", "Half of the heat is carried by phonons below 81 cm⁻¹, and nine tenths below 282, in a spectrum that reaches 769. Half is carried by free paths of over 7.6 nm, in modes that hold 1.00% of the heat capacity. Half is carried by phonons that are faster than 3.2 km/s, and half by those that live longer than 2.7 ps. These medians follow whichever modes still carry the heat, so more scattering can raise them.", "By frequency, in steps of 50 cm⁻¹ from zero, the shares of the heat are 29, 34, 7, 9, 6, 6, 2, 2 and 1%, with 4% above 450. By branch, counted from the lowest at each wavevector, the first 6 carry 15, 30, 21, 2, 1 and 1%, and the other 24 together 30%.", "These are the 8 modes with the largest shares of the heat on this mesh of 810 wavevectors, each with its number of equivalent wavevectors, its frequency, speed and lifetime, and their joint share: branch 3 at q = (1/9, 0, 0), ×4, 42 cm⁻¹, 6.3 km/s, 15 ps, 6.5%; branch 2 at q = (1/9, 0, 0), ×4, 24 cm⁻¹, 3.6 km/s, 32 ps, 4.7%; branch 2 at q = (1/9, 1/9, 0), ×4, 36 cm⁻¹, 3.8 km/s, 25 ps, 3.7%; branch 2 at q = (1/9, 1/9, 1/5), ×8, 47 cm⁻¹, 3.5 km/s, 12 ps, 3.1%; branch 3 at q = (1/9, 0, 1/5), ×8, 67 cm⁻¹, 6.0 km/s, 3.0 ps, 2.5%; branch 1 at q = (1/9, 1/9, 0), ×4, 34 cm⁻¹, 3.5 km/s, 18 ps, 2.2%; branch 3 at q = (1/9, 1/9, 1/5), ×8, 77 cm⁻¹, 5.6 km/s, 3.1 ps, 1.9%; branch 1 at q = (0, 0, 1/5), ×2, 31 cm⁻¹, 3.6 km/s, 19 ps, 1.9%. The modes nearest Γ also stand for the longer waves that the mesh misses, so their shares, and those of the lowest frequencies, depend on the mesh.", "It would be 10% higher without four-phonon scattering, the same with one isotope of each element, and the same by relaxation times. Tunnelling between modes gives 23% of it, or 0.68 W/(m K), which is left out of the shares of the heat above. Our own correction for the longest sound waves, which phono3py's mesh samples poorly, gives 9% of the conductivity. In grains of 100 nm, whose walls scatter every phonon, it is 2.56 W/(m K), or 86% as much. That includes 0.68 W/(m K) of tunnelling, which was calculated again with the walls' scattering added to the modes' widths. Of the heat in those grains, tunnelling aside, half is carried below 95 cm⁻¹ and nine tenths below 320, and the lowest three branches carry 59%. With tunnelling, the conductivity within such a grain is 2.61 W/(m K) along a, 2.61 along b and 2.46 along c. Tunnelling isn't calculated again for the mean values without four-phonon scattering and with one isotope of each element, but is held at 0.68 W/(m K).", "By the fitted force constants, the lowest optical mode at Γ is 131 cm⁻¹, moving the atoms mostly perpendicular to c, with 99% of its kinetic energy on Ba; and the lowest mode of the waves that double the cell, at q = (1/2, 0, 1/2), is 95 cm⁻¹, moving the atoms mostly perpendicular to c, with 76% of its kinetic energy on Ba and 15% on Mo. A mode can be low because its atoms are heavy, so these shares needn't show which atom is held most loosely.", "At 600 K its phonons are strongly damped. Heat then also shifts their frequencies, which is left out, and can change the value by a third or more.", "A separate calculation of its harmonic spectrum, by frozen waves, found no imaginary mode at its own wavevectors."]}, "run_times": {"this_property": ["Drawing of randomly displaced supercells: 2 s on 4 vCPUs (AMD EPYC).", "r²SCAN+U single point, 45 runs (spin-polarised): from 20 s (60 atoms, 2×2×2 k-mesh) to 4.3 min (100 atoms, 12 k-points) on 16 vCPUs, summing to 69 min.", "r²SCAN+U single point, 2 runs (100 atoms, spin-polarised): 9.1 min (6 k-points) and 21 min (2×2×2 k-mesh) on 16 vCPUs (Intel Xeon).", "r²SCAN+U single point (80 atoms, 2×2×2 k-mesh, spin-polarised): 34 min on 32 vCPUs (Intel Xeon).", "r²SCAN+U single point, with its SCF unconverged (80 atoms, 2×2×2 k-mesh, spin-polarised): 8.7 min on 16 vCPUs (Intel Xeon).", "PBEsol+U single point, 4 runs (20 atoms, 32 k-points, spin-polarised): from 8 s to 11 s on 4 vCPUs (Intel Xeon), summing to 35 s.", "PBEsol+U single point (20 atoms, 256 k-points, spin-polarised): 20 s on 16 vCPUs (Intel Xeon).", "PBEsol+U search for the lowest filling of the orbitals, 2 runs (20 atoms, 16 k-points, spin-polarised, light settings): 5 to 35 s each on 4 vCPUs (Intel Xeon).", "PBEsol+U relaxation, 2 runs (20 atoms, spin-polarised): 12 s (150 k-points, 2 steps) and 23 s (72 k-points, 9 steps) on 16 vCPUs (Intel Xeon).", "PBEsol+U single point with band energies, 3 runs (20 atoms, 150 k-points, spin-polarised): from 14 s (bands at 109 k-points) to 17 s (bands at 16 k-points) on 16 vCPUs, summing to 45 s.", "PBEsol+U DFPT permittivity and Born charges with their ground state (20 atoms, 96 k-points, further k-points of its own for the field's response, spin-polarised): 72 s on 16 vCPUs (AMD EPYC).", "phono3py and FourPhonon, phonon Boltzmann transport with three-phonon scattering and randomly sampled four-phonon processes, after a fit of force constants to given forces (10 atoms, 810 three-phonon q-points): 2.3 min on 16 vCPUs (Intel Xeon).", "Together these used 48 vCPU-hours."]}}